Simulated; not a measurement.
{"formula": "Mg2ZnAl", "space_group": "Cm", "property": "optical response and colour of a metal", "method": {"name": "r²SCAN", "program": "dft", "known_error": "In our tests on 21 metals, its reflectance near 633 nm missed the measured one by 4 percentage points in the median, but by 19 to 28 in copper, TiN and AuAl₂, and in an earlier test by 38 in VN."}, "notes": ["The spectrum is that of independent particles, without local fields or spin–orbit coupling. The free electrons' damping isn't calculated, but taken as 0.1 eV. The transitions between bands are smeared by 0.1 eV, and their lifetimes, which would smooth peaks and dips, are left out.", "A reflectance is a flat surface's at normal incidence, and the colour is that of its mirror reflection in daylight. They and ε are means over polarisations. The film is free-standing and has that mean ε, and the sunlight is AM1.5G. The sphere is far smaller than the wavelength, and a value for a range is a mean over photon energy.", "The lowest plasmon is taken as the first energy at which ε₁ rises through zero with an ε₂ under 2, or under 5 if that zero is sharp. The strongest peak of energy loss can lie far higher. Over 8 eV ε₁ often grazes zero, so the plasmon can be many eV wide, and another zero could have counted. Its energy hasn't been tested against measurement."], "caution": "The crystal's structure or ground state is in some doubt; see the notes after the results.", "values": {"unscreened_plasma_energy_of_free_electrons_eV": 8.39, "least_unscreened_plasma_energy_over_polarisations_eV": 7.58, "polarisation_of_plasmon_and_onset": "in the direction in which the crystal conducts best", "lowest_plasmon_eV": 12.6, "interband_onset_eV": null, "reflectance_percent": {"450 nm": 87, "550 nm": 87, "633 nm": 86, "650 nm": 87}, "permittivity_at_633_nm": {"ε1": -36, "ε2": 19}, "interband_ε2": {"0.5 eV": 130, "0.75 eV": 74, "1 eV": 57, "1.25 eV": 52, "1.5 eV": 39, "2 eV": 17, "3 eV": 5.6, "5 eV": 1.2}, "plasmonic_quality_−ε1/ε2_at_633_nm": 1.9, "colour_CIELAB": {"L*": 95, "a*": 0, "b*": 0, "C*": 0}, "sunlight_absorbed_by_an_opaque_piece_percent": 13, "daylight_through_a_10_nm_film_percent": 15, "width_of_hyperbolic_range_eV": 0.0, "absorption_of_a_small_sphere_in_water_um2_per_um3": {"400 to 700 nm": 5.0, "700 to 1350 nm": 1.4}, "mean_interband_ε2_from_800_to_2500_nm": 65}, "structure": {"cell": {"a": 10.497, "b": 3.026, "c": 4.978, "beta": 110.46}, "sites": [["Mg", "2a", 0, 0, 0], ["Mg", "2a", 0.2184, 0, 0.6384], ["Zn", "2a", 0.4698, 0, 0.4912], ["Al", "2a", 0.7597, 0, 0.1658]], "relaxed_in": "r²SCAN", "starting_structure": "a calculated one from the Alexandria database"}, "ground_state": {"method": "r²SCAN", "program": "dft", "energy_above_hull_meV_per_atom": 81, "magnetic_order": "none"}, "notes_on_the_results": {"notes": ["The free electrons' plasma energy is 8.39 eV (9.1 at 47° from a, 8.4 along b and 7.6 at 26° from c). The plasmon is given for light polarised in the direction in which the crystal conducts best. With the transitions between bands, the lowest plasmon lies at 12.60 eV, where that polarisation's ε₁ rises through zero and ε₂, with the free electrons' part, is 0.20.", "For light polarised in the direction in which the crystal conducts best, the ε₂ of the transitions between bands is already over 1 at 0.3 eV, the lowest energy that is looked at, so no onset is given. A clear window, in which it stays under 1 just above the plasmon, is looked for only where the plasmon lies under 5 eV.", "At 633 nm, depending on the polarisation, the reflectance runs from 80 to 90%, a contrast of 10 points.", "The absorption of a small sphere of it in water has no strong, clear peak between 0.5 and 5 eV, but rises to 97 μm² per μm³ by 5 eV. The sphere's plasmon needs ε₁ near −3.5 and a small ε₂.", "The remaining notes are on the crystal's structure and ground state.", "Another structure of this formula, one from Alexandria in space group Pm, lies 36 meV per atom below the crystal."]}, "run_times": {"this_property": ["r²SCAN single point with independent-particle optics (4 atoms, 972 k-points, 42 bands, k·p interpolation between the k-points): 46 s on 4 vCPUs (AMD EPYC)."]}}